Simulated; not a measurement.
{"formula": "CoAs2", "space_group": "P2_1/c", "property": "point defect", "of": {"defect": "Te on As's site", "site": ["As", "4e", 0.3459, 0.6324, 0.1335]}, "method": {"name": "r²SCAN supercell at one k-point, searched from several starting structures in PBEsol, corrected for its size, and set against HSE06's band edges", "program": "VASP 6.6.1, with our DFT code for the band edges and the permittivity, and pydefect 0.10.1 for the correction", "known_error": "Twenty donors' levels were 0.15 eV from measured ones on average, but the seven deeper than 0.1 eV were 0.4 off and the worst 1.4; formation energies were 0.5 eV off for Schottky and Frenkel pairs, nearly all in halides, and a like calculation of neutral oxygen vacancies was 0.8 eV off."}, "notes": ["Aligned by the mean electrostatic potential, HSE06's valence-band top lies 0.24 eV below r²SCAN's, and its conduction-band bottom 0.18 eV below r²SCAN's, whose gap is 0.22 eV with the supercell's settings. Unless it is said below, a deep level stays put while those edges move, so its depth changes by that edge's shift.", "Only the nearest neighbours are listed, so longer bonds may be left out. HSE06 may make the gap of a non-magnetic compound of Co far too wide, as it does pyrite's by over 1 eV, so levels may lie nearer one edge or both than is given. The edges' error also passes into the formation energies of charged states, and of those with a shallow or localised carrier."], "caution": "Some of these results are doubtful; see the notes after them.", "values": {"host_band_gap_eV": 0.28, "stable_charges": [1, 0], "transition_levels": [{"charges": "+1/0", "above_valence_band_eV": 0.27, "below_conduction_band_eV": 0.01, "kind": "shallow donor"}], "formation_energy_with_fermi_level_at_valence_band_top_eV": {"+1": -0.04, "0": 0.23}, "formation_energy_with_fermi_level_in_mid_gap_eV": 0.1, "growth_for_these_energies": {"favours_the_defect": "most", "chemical_potentials_from_elements_at_0_K_eV": {"Te": -0.14, "As": -0.31}, "in_equilibrium_with": ["solid CoAsTe (structure by analogy)"]}}, "structure": {"cell": {"a": 5.886, "b": 5.847, "c": 5.937, "beta": 115.78}, "sites": [["Co", "4e", 0.2286, 0.0012, 0.2157], ["As", "4e", 0.1571, 0.1344, 0.8259], ["As", "4e", 0.3459, 0.6324, 0.1335]], "relaxed_in": "r²SCAN", "starting_structure": "a measured one from the Crystallography Open Database"}, "ground_state": {"method": "r²SCAN", "program": "our DFT code", "energy_above_hull_meV_per_atom": 0, "magnetic_order": "none"}, "notes_on_the_results": {"notes": ["Charges from +1 to −1 were calculated, in a supercell of 72 atoms whose images lie 10.7 Å apart. There, at one mean-value k-point, away from Γ, VASP relaxed nine defect structures with PBEsol, and then, with r²SCAN, the best at each charge that the defect held. A relaxation stops, often at its first step in the second functional, once it is predicted to gain under 4 meV more in the first or 8 meV in the second, and that gain is counted. One that runs out of steps may have up to 50 meV left. The size correction (after Kumagai and Oba) uses a static permittivity of 32 to 39 by axis, from our DFT code's perturbation theory with r²SCAN. That functional gives this crystal a direct gap of only 0.30 eV, so the permittivity is a rough one, from a coarse k-mesh that avoids the points of high symmetry. Of two sites it is on the one that is lowest at a charge of +1, by 0.28 eV in PBEsol. Its other charges were started only there, and on another site its levels may differ.", "The level (+1/0) is shallow: no deeper state of its electron was found by a search that began in PBEsol, and a hydrogen-like model with a calculated band mass of 0.84 free-electron masses binds it by under 0.01 eV.", "At a charge of +1, it has 3 Co at 2.45 Å and 1 As at 2.61 Å, where As had 3 Co at 2.39 Å and 1 As at 2.47 Å.", "This method can miss carriers that trap themselves on low-spin Co in its oxides, so it may miss one on Co here, and a shallow level may in truth be deep. At a charge of −1 the extra electrons spread widely from each of the search's usual starting structures that settled in PBEsol, whose conduction band lies too low. So four distorted starting structures were relaxed again at a k-point where that band lies 0.09 eV higher. None gave a settled structure with those electrons localised in the gap. A DX centre isn't ruled out.", "With the Fermi level less than 0.04 eV above the valence-band top its energy is below zero, so it would form until it had pushed the Fermi level back.", "The remaining notes are on the crystal's structure and ground state.", "In r²SCAN, a gap as narrow as this crystal's is often half the real one, or less."]}, "run_times": {"this_property": ["Our DFT code, r²SCAN single point (12 atoms, 48 k-points): 10 s on 4 vCPUs (AMD EPYC).", "Our DFT code, HSE06 single point with band energies, 2 runs (12 atoms, 96 k-points): 3.5 min (bands at 5 k-points) and 4.3 min (bands at 7 k-points) on 16 vCPUs (AMD EPYC).", "Our DFT code, r²SCAN single point with band energies (12 atoms, 5×5×5 k-mesh, bands at 4 k-points): 11 s on 4 vCPUs (AMD EPYC).", "Our DFT code, r²SCAN DFPT permittivity and Born charges with their ground state (12 atoms, 48 k-points): 5.2 min on 16 vCPUs (AMD EPYC).", "Our DFT code, r²SCAN DFPT Γ-point phonons with their ground state (12 atoms, 48 k-points): 21 min on 16 vCPUs (AMD EPYC).", "pydefect, finite-size charge corrections, 8 runs: 2 s each on 4 vCPUs (Intel Xeon), summing to 16 s.", "Its runs, timed or not, include those on the perfect crystal, and any on an element, but not those behind its hull of competing phases."]}}